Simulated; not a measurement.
{"formula": "TiSeS", "space_group": "P2_1/m", "property": "plasma frequency and Fermi velocity", "method": {"name": "r²SCAN+rVV10", "program": "The DFT code and BoltzTraP2 26.3.1", "known_error": "In our tests on 28 metals, its plasma frequencies missed the measured ones by 13% in the median and were mostly too high, most of all in the magnets Fe and FeSn, at 1.7 and 2.6 times the measured."}, "notes": ["BoltzTraP2 interpolated the bands from 1159 irreducible k-points. The sums over the Fermi surface are at 300 K, without spin–orbit coupling. The plasma frequency is Drude's, unscreened. All electrons are taken to have one mean free path λ, which isn't calculated. Correlations that make electrons heavier are left out."], "caution": "Some of these results are doubtful; see the notes after them.", "values": {"plasma_frequency_eV": 0.93, "rms_fermi_velocity_1e5_m_per_s": 3.0, "resistivity_times_mean_free_path_1e-16_ohm_m2": 199, "lowest_plasma_frequency_eV": 0.35, "highest_plasma_frequency_eV": 1.18, "resistivity_times_mean_free_path_along_best_axis_1e-16_ohm_m2": 142, "resistivity_times_mean_free_path_along_worst_axis_1e-16_ohm_m2": 737}, "structure": {"cell": {"a": 6.021, "b": 3.475, "c": 5.972, "beta": 90.84}, "sites": [["Ti", "2e", 0.243, 0.25, 0.0041], ["Se", "2e", 0.5865, 0.25, 0.2573], ["S", "2e", 0.9126, 0.25, 0.7672]], "relaxed_in": "r²SCAN+rVV10", "starting_structure": "a calculated one from the Open Quantum Materials Database"}, "ground_state": {"method": "r²SCAN+rVV10", "program": "dft", "energy_above_hull_meV_per_atom": 1, "magnetic_order": "none"}, "notes_on_the_results": {"notes": ["The plasma frequency is 1.18 eV along b, 1.04 normal to the bc plane and 0.35 along c, with a root mean square of 0.93. On their own k-mesh, these sums have 0.077 states per eV and atom at the Fermi level.", "The resistivity times λ is 142 × 10⁻¹⁶ Ω m² along b, 150 at 5° from the normal to the bc plane and 737 at 5° from c, with a harmonic mean of 199.", "In this method it has few carriers, whose number rests on a slight overlap of the bands, so these figures are only rough."]}, "run_times": {"this_property": ["r²SCAN+rVV10 single point with band energies, 5 runs (6 atoms, 350 k-points): from 8 s (bands at 320 k-points) to 20 s (bands at 1,159 k-points) on 16 vCPUs (Intel Xeon), summing to 65 s.", "BoltzTraP2, band interpolation and Boltzmann transport, 3 runs (6 atoms, 6 bands): from 3 s (168 irreducible k-points) to 7 s (1,159 irreducible k-points) on 4 vCPUs (Intel Xeon), summing to 14 s.", "Together these used 18 vCPU-minutes."]}}